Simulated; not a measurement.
{"formula": "Hf3TiO8", "space_group": "I-42m", "property": "lattice thermal conductivity", "of": {"temperature_K": 300}, "method": {"name": "harmonic phonons by finite displacements in r²SCAN", "program": "Our DFT code for the forces and phonopy 4.13 for the interpolation, with our own scripts for the force constants and sums", "known_error": "In our tests of r²SCAN, 11 of 136 crystals with a measured structure had an imaginary mode, and in 7 crystals whose lowest mode was at 20i to 73i cm⁻¹, VASP's lay within 9 cm⁻¹ of it."}, "notes": ["Wavevectors q are in the reciprocal axes of the conventional cell.", "The values leave out spin–orbit coupling.", "The remaining notes are on the crystal's structure and ground state.", "In a wide-gap oxide of Ti, V, Nb, Ta, Mo or W, the gap in r²SCAN is typically 0 to 15% below the measured edge of absorption, by our tests."], "caution": "Some of these results are doubtful; see the notes after them.", "values": {"conductivity_W_per_m_K": null}, "structure": {"cell": {"a": 5.012, "c": 10.408}, "sites": [["Hf", "2a", 0, 0, 0], ["Hf", "4d", 0, 0.5, 0.25], ["Ti", "2b", 0, 0, 0.5], ["O", "8i", 0.208, 0.208, 0.1572], ["O", "8i", 0.2238, 0.2238, 0.4084]], "relaxed_in": "r²SCAN", "starting_structure": "an ordered model of a disordered alloy, made by putting other elements into a structure from the Materials Project or the Crystallography Open Database and relaxing it with the learned potential PET-OMat"}, "ground_state": {"method": "r²SCAN", "program": "our DFT code", "energy_above_hull_meV_per_atom": 35, "magnetic_order": "none"}, "notes_on_the_results": {"notes": ["No conductivity was calculated, since the Boltzmann equation needs every phonon to be real.", "There are imaginary modes at 2 of the 5 wavevectors that were calculated. The lowest calculated mode is 23i cm⁻¹ at q = (1/2, 0, 0). It has 60% of its kinetic energy on Hf and 33% on O. O moves furthest. So the crystal would probably distort at 0 K, unless zero-point motion prevents it. Heat can make such a structure stable, which harmonic phonons can't show."]}, "run_times": {"this_property": ["Our DFT code, r²SCAN single point, 16 runs (12 atoms): from 12 s to 33 s (both of those: 128 k-points) on 4 vCPUs, summing to 6.3 min.", "Our DFT code, r²SCAN single point, 46 runs: from 14 s (24 atoms, 64 k-points) to 42 s (48 atoms, 24 k-points) on 16 vCPUs (AMD EPYC), summing to 17 min.", "Our DFT code, r²SCAN DFPT permittivity and Born charges with their ground state (12 atoms, 75 k-points, 75-point k-mesh for the density and further k-points of its own for the field's response): 13 s on 4 vCPUs (AMD EPYC).", "phonopy, phonon spectrum and thermal properties from given force constants (12 atoms): 8 s on 4 vCPUs (Intel Xeon).", "phonopy, phonon density of states from given force constants (12 atoms): 5 s on 4 vCPUs (Intel Xeon).", "Together these used 5.0 vCPU-hours."]}}